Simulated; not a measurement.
{"formula": "Ag4(SO4)Te", "space_group": "P2_13", "property": "surface energy and band edges", "of": {"face": "(1 1 1)", "terminations": ["O, with 3 Ag at 0.90 Å and S at 1.47 Å beneath it as cut", "Te, with Ag at 0.33 Å and 3 Ag at 1.30 Å beneath it as cut"]}, "method": {"name": "r²SCAN on a slab", "program": "dft"}, "notes": ["The cut isn't flat, but goes round some atoms.", "The cut breaks 11.3 Ag–Ag (2.81 to 2.95 Å), 6.8 Ag–O (2.39 to 2.70 Å) and 4.5 Ag–Te (2.83 Å) bonds per nm², for the two new faces together.", "The slab's two sides differ, so its energy and stress are their means, and any pair of numbers is in the order of the terminations.", "The slab is bare and stoichiometric. A learned potential (PET-OMat) chose its cut.", "The values leave out spin–orbit coupling.", "The remaining notes are on the crystal's structure and ground state.", "r²SCAN puts Cu's and Ag's filled d levels too high, so such a compound's gap is typically 0.8 to 1.5 eV too narrow, and can close."], "caution": "Some of these results are doubtful; see the notes after them.", "structure": {"cell": {"a": 8.741}, "sites": [["Ag", "4a", -0.0093, -0.0093, -0.0093], ["Ag", "12b", 0.0256, 0.0976, 0.2919], ["Te", "4a", 0.6791, 0.6791, 0.6791], ["S", "4a", 0.3737, 0.3737, 0.3737], ["O", "4a", 0.2769, 0.2769, 0.2769], ["O", "12b", 0.0395, 0.5127, 0.7799]], "relaxed_in": "r²SCAN", "starting_structure": "a calculated one from the Materials Project", "slab": {"atoms": 160, "thickness_A": 20.2, "surface_cell": {"a": 12.36, "b": 12.36, "gamma": 60.0}}}, "values": {"mean_surface_energy_J_per_m2": null, "ionisation_energy_eV": null, "electron_affinity_eV": null}, "ground_state": {"method": "r²SCAN", "program": "dft", "energy_above_hull_meV_per_atom": 0, "magnetic_order": "none"}, "notes_on_the_results": {"notes": ["As cut, the slab has an electric field inside, from a polar cut or from charge that passes between its sides, and it wasn't relaxed. Another termination of this face needn't have one. Such a field tilts a slab's levels, and makes its energy depend on its thickness. So its figures are unreliable, and none is given as a value.", "The remaining notes are on the crystal's structure and ground state.", "The crystal's relaxation moved far from the starting structure."], "on_the_method": {"known_error": "None applies, since it gives no value."}}, "run_times": {"this_property": ["The learned potential PET-OMat, first guess at the structure, which DFT may not use (40 atoms): 12 s on 4 vCPUs (AMD EPYC).", "The learned potential PET-OMat, screening and relaxations of candidate slabs, 4 runs: from 4.0 min (at most 128 atoms, 1 face) to 8.8 min (at most 128 atoms, 6 faces) on 16 vCPUs, summing to 22 min.", "r²SCAN relaxation in a fixed cell (80 atoms, 4 k-points, cell with vacuum, 11 steps): 7 s on one H100 GPU.", "r²SCAN relaxation in a fixed cell, 8 runs (cell with vacuum): from 65 s (80 atoms, 4 k-points, 9 steps) to 5.8 min (120 atoms, 6 k-points, 9 steps) on 16 vCPUs (AMD EPYC), summing to 23 min.", "r²SCAN single point, 13 runs: from 42 s (80 atoms, 9 k-points, cell with vacuum) to 5.2 min (160 atoms, 25 k-points, cell with vacuum) on 16 vCPUs (AMD EPYC), summing to 27 min.", "r²SCAN single point, 4 runs (40 atoms): from 27 s (3×3×3 k-mesh) to 85 s (72 k-points) on 4 vCPUs, summing to 3.5 min.", "r²SCAN single point, 2 runs: 5 s (80 atoms, 9 k-points, cell with vacuum) and 10 s (40 atoms, 325 k-points) on one H100 GPU.", "r²SCAN single point with band energies, 4 runs (cell with vacuum): from 5.0 min (120 atoms, 9 k-points, bands at 16 k-points) to 7.1 min (120 atoms, 12 k-points, bands at 14 k-points) on 16 vCPUs (AMD EPYC), summing to 25 min.", "r²SCAN single point with band energies (40 atoms, 3×3×3 k-mesh, bands at 1 k-point): 30 s on 4 vCPUs (AMD EPYC).", "HSE06 single point with band energies (40 atoms, 3×3×3 k-mesh, bands at 1 k-point): 77 s on 32 vCPUs (AMD EPYC).", "HSE06 single point (80 atoms, 4 k-points, cell with vacuum): 39 min on 32 vCPUs (AMD EPYC).", "Together these used 48 vCPU-hours and 21 s of an H100.", "These runs were for 6 cuts of its faces together."]}}